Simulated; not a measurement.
{"formula": "Ba2La2ZnW2O12", "space_group": "R-3", "property": "elastic stiffness", "method": {"name": "r²SCAN, from the stresses under strains of about 1% with the atoms relaxed, at 0 K", "program": "dft", "known_error": "In our tests of r²SCAN on semiconductors and insulators without moments, the bulk modulus was typically 6% from the measured one (167 crystals), and the shear modulus 4%, mostly too high (57)."}, "notes": ["The constants are the independent ones, in Voigt's notation, with x along a and y in the plane of a and b.", "The first three moduli are a polycrystal's, as Hill's means of Reuss's and Voigt's bounds, and they give the sound speeds and the Debye temperature. The hydrostatic bulk modulus is a single crystal's, in the limit of zero pressure. The minimum conductivity is Cahill's estimate of what vibrations alone would carry in the same solid fully disordered, at high temperature, and isn't the crystal's.", "An elastically stable crystal can still have unstable vibrations.", "The values leave out spin–orbit coupling.", "The remaining notes are on the crystal's structure and ground state.", "In a wide-gap oxide of Ti, V, Nb, Ta, Mo or W, the gap in r²SCAN is typically 0 to 15% below the measured edge of absorption, by our tests."], "structure": {"cell": {"a": 5.698, "c": 27.456}, "sites": [["Ba", "6c", 0, 0, 0.1338], ["La", "6c", 0, 0, 0.293], ["Zn", "3a", 0, 0, 0], ["W", "6c", 0, 0, 0.4185], ["O", "18f", 0.0084, 0.4662, 0.1175], ["O", "18f", 0.0283, 0.4476, 0.2949]], "relaxed_in": "r²SCAN", "starting_structure": "a calculated one from the Open Quantum Materials Database"}, "values": {"bulk_modulus_GPa": 114, "shear_modulus_GPa": 53.1, "young_modulus_GPa": 138, "poisson_ratio": 0.3, "elastically_stable": true, "elastic_constants_GPa": {"C11": 213, "C12": 94.2, "C13": 66.2, "C33": 162, "C44": 47.7, "C14": 13.9, "C15": 0.4}, "density_g_per_cm3": 7.6, "hydrostatic_bulk_modulus_GPa": 112, "bulk_modulus_bounds_GPa": [112, 116], "shear_modulus_bounds_GPa": [51.1, 55.1], "universal_anisotropy_index": 0.43, "bulk_over_shear_modulus": 2.14, "young_moduli_along_x_y_z_GPa": [154, 154, 134], "linear_compressibilities_along_x_y_z_per_TPa": [2.34, 2.34, 4.26], "longitudinal_sound_speed_km_per_s": 4.93, "transverse_sound_speed_km_per_s": 2.64, "mean_sound_speed_km_per_s": 2.95, "debye_temperature_K": 369, "minimum_lattice_thermal_conductivity_W_per_m_K": 1.0}, "ground_state": {"method": "r²SCAN", "program": "dft", "energy_above_hull_meV_per_atom": 4, "magnetic_order": "none"}, "run_times": {"this_property": ["r²SCAN relaxation in a fixed cell for the elastic constants, 5 runs (19 atoms, 81 k-points): from 11 s (5 steps) to 30 s (6 steps) on 16 vCPUs, summing to 2.0 min."]}}